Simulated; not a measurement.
{"formula": "Ag2Zn9Ga", "space_group": "P4/mmm", "property": "relaxed structure and formation energy", "method": {"name": "r²SCAN", "program": "dft", "known_error": "On alloys and other crystals with few anions or none in our tests, it missed measured formation enthalpies by 0.05 eV per atom and volumes by 1.5% on average. Its competing phases and elements may have used any of our builds. Put on one zero, their energies agreed within 0.13 meV per atom in nine of ten, but about one magnetic run in fifty ended in another state."}, "notes": ["A learned potential took the relaxation's first steps, and DFT finished it. No distortion of lower symmetry was looked for, except any that an order of spins or orbitals brings, so the crystal may be unstable against one.", "The hull is built from a list of measured and predicted phases of these elements, in the same method. Most of those were relaxed by a learned potential and then loosely by DFT, which in a few left the potential's cell as it was.", "In our tests the cohesive energies of 22 transition metals missed by 0.4 eV per atom on average, and a compound carries its elements' errors in proportion.", "The states at the Fermi level are averaged over about 0.1 eV.", "A label such as Zn1 counts that element's sites, in the structure's order.", "The formation energy is relative to fcc Ag, hcp Zn and α-Ga.", "Our list of phases has no other structure of this formula, so none was compared."], "caution": "Some of these results are doubtful; see the notes after them.", "structure": {"cell": {"a": 3.874, "c": 11.949}, "sites": [["Ag", "2g", 0, 0, 0.3313], ["Zn", "1c", 0.5, 0.5, 0], ["Zn", "2e", 0, 0.5, 0.5], ["Zn", "2h", 0.5, 0.5, 0.3367], ["Zn", "4i", 0, 0.5, 0.1653], ["Ga", "1a", 0, 0, 0]], "relaxed_in": "r²SCAN", "before_relaxation": {"source": "a calculated one from the Alexandria database", "space_group": "P4/mmm", "cell": {"a": 3.958, "c": 12.015}, "sites": [["Ag", "2g", 0, 0, 0.331], ["Zn", "1c", 0.5, 0.5, 0], ["Zn", "2e", 0, 0.5, 0.5], ["Zn", "2h", 0.5, 0.5, 0.336], ["Zn", "4i", 0, 0.5, 0.165], ["Ga", "1a", 0, 0, 0]]}}, "values": {"formation_energy_eV_per_atom": 0.034, "energy_above_hull_meV_per_atom": 64, "cohesive_energy_eV_per_atom": 1.78, "band_gap_eV": 0.0, "states_at_fermi_level_per_eV_per_atom": 0.29, "unenhanced_sommerfeld_coefficient_mJ_per_K2_per_mol_of_atoms": 0.68, "density_g_per_cm3": 8.09, "volume_Å3_per_atom": 14.94, "magnetic_order": "none", "dimensions_of_bonding": 3, "is_polar": false, "nearest_neighbours_Å": {"Ag–Zn": 2.74, "Zn–Ga": 2.74, "Zn–Zn": 2.74}, "neighbours": {"Ag": "12 Zn (4 at 2.74, 4 at 2.77 and 4 at 2.80 Å) [cuboctahedron]", "Zn1": "4 Ga at 2.74 Å and 8 Zn at 2.77 Å [cuboctahedron]", "Zn2": "8 Zn (4 at 2.74 and 4 at 2.75 Å) and 4 Ag at 2.80 Å [cuboctahedron]", "Zn3": "4 Ag at 2.74 Å and 8 Zn (4 at 2.75 and 4 at 2.82 Å) [cuboctahedron]", "Zn4": "8 Zn (4 at 2.74, 2 at 2.77 and 2 at 2.82 Å), 2 Ga at 2.77 Å and 2 Ag at 2.77 Å [cuboctahedron]", "Ga": "12 Zn (4 at 2.74 and 8 at 2.77 Å) [cuboctahedron]"}, "shortest_distances_of_other_pairs_Å": {"Ag–Ag": 3.87, "Ga–Ga": 3.87, "Ag–Ga": 3.96}, "lowest_mixture_of_other_formulas": [{"formula": "AgZn5", "space_group": "P-62m", "share_of_atoms": 0.833, "formation_energy_eV_per_atom": -0.032, "structure_is_from": "OQMD"}, {"formula": "AgZn2", "space_group": "Fd-3m", "share_of_atoms": 0.083, "formation_energy_eV_per_atom": -0.048, "structure_is_by_analogy": true}, {"formula": "Ga", "share_of_atoms": 0.083}], "energy_above_that_mixture_meV_per_atom": 64}, "notes_on_the_results": {"notes": ["In a separate calculation of its elastic constants at 0 K, a strain lowered the structure's energy, so it came out mechanically unstable. These values are for it undistorted.", "No lower state came from starting with parallel spins."]}, "run_times": {"relaxation_and_ground_state": ["The learned potential PET-MAD, first guess at the structure, which DFT may not use (12 atoms): 11 s on 4 vCPUs (Intel Xeon).", "r²SCAN single point, 5 runs (12 atoms): from 12 s (243 k-points, light settings) to 38 s (243 k-points, spin-polarised, light settings) on 4 vCPUs (Intel Xeon), summing to 2.0 min.", "r²SCAN relaxation, 2 runs (12 atoms): 23 s (486 k-points, 6 steps) and 27 s (196 k-points, 12 steps) on 16 vCPUs (Intel Xeon).", "r²SCAN single point with band energies (12 atoms, 256 k-points, bands at 126 k-points): 20 s on 16 vCPUs (Intel Xeon).", "Together these used 28 vCPU-minutes."]}}